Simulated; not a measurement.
{"formula": "AgBiSCl2", "space_group": "Cmcm", "property": "point defect", "of": {"defect": "F on S's site"}, "method": {"name": "DD-RSH-CAM supercell at one k-point, with the atoms held where r²SCAN left them after a search in PBEsol, and corrected for its size", "program": "VASP 6.6.1, with our DFT code for the band gap and the permittivities, and pydefect 0.10.1 for the correction", "known_error": "Seventeen donors' levels were 0.19 eV from measured ones on average, but the six deeper than 0.1 eV were 0.4 off and the worst 1.7."}, "notes": ["Charges from +1 to −1 were calculated, in a supercell of 50 atoms whose images lie 11.3 Å apart. There, at one mean-value k-point, away from Γ, VASP relaxed eleven defect structures with PBEsol, and then, with r²SCAN, the best at each charge that the defect held. A relaxation stops, often at its first step in the second functional, once it is predicted to gain under 4 meV more in the first or 8 meV in the second, and that gain is counted. One that runs out of steps may have up to 50 meV left. The size correction (after Kumagai and Oba) uses a static permittivity taken as 14 to 166 by axis. In our DFT code's perturbation theory with r²SCAN a polar vibration is too near zero in frequency to fix the permittivity, and that vibration is taken as real and very soft.", "VASP then ran DD-RSH-CAM on four of the defect's structures and on the perfect cell, with the atoms held. Those are the states that were stable in r²SCAN or might become so, and the hybrid hasn't tested any other charge. The valence-band top is the perfect cell's highest level, moved by r²SCAN's step from its k-point to the true top, and the gap of 2.5 eV is DD-RSH-CAM's by our DFT code. These values leave out spin–orbit coupling, which narrows the ground state's gap by 0.39 eV. DD-RSH-CAM's share of exact exchange falls from 100% at short range to 16% at long range, which is the inverse of the crystal's electronic permittivity, and is half way between at 0.4 Å.", "Only the nearest neighbours are listed, so longer bonds may be left out.", "The remaining notes are on the crystal's structure and ground state.", "r²SCAN puts Cu's and Ag's filled d levels too high, so such a compound's gap is typically 1 to 2 eV too narrow, and can close.", "With spin–orbit coupling a gap in r²SCAN is usually too narrow, so it needn't be nearer the real one than the gap without."], "structure": {"cell": {"a": 4.022, "b": 13.846, "c": 8.741}, "sites": [["Ag", "4a", 0, 0, 0], ["Bi", "4c", 0, 0.2911, 0.25], ["S", "4c", 0, 0.9186, 0.25], ["Cl", "8f", 0, 0.3427, 0.5614]], "relaxed_in": "r²SCAN", "starting_structure": "a measured one from the Crystallography Open Database"}, "values": {"host_band_gap_eV": 2.52, "stable_charges": [1, -1], "further_charges_may_be_stable": true, "transition_levels": [{"charges": "+1/-1", "above_valence_band_eV": 2.07, "below_conduction_band_eV": 0.45}]}, "ground_state": {"method": "r²SCAN", "program": "our DFT code", "energy_above_hull_meV_per_atom": 0, "magnetic_order": "none"}, "notes_on_the_results": {"notes": ["As the Fermi level rises through the gap, the defect's charge goes from +1 to −1. (+1/−1) lies 2.07 eV above the valence-band top and 0.45 eV below the conduction-band bottom. It takes more than one electron at once, but there the charge 0 lies 0.10 eV higher, so near that a negative U isn't shown.", "Counting from the valence-band top, the study from r²SCAN's energies, in HSE06's gap of 2.0 eV, has (+1/0) at 1.55 eV; (0/−1) at 1.65 eV. That puts (+1/0) 0.41 eV and (0/−1) 0.31 eV below HSE06's conduction-band bottom. That study's energy at a charge of 0 isn't plain r²SCAN's, whose self-interaction tends to spread a carrier. The trapped electron's energy is taken from its orbital, as calculated in the same structure without that carrier.", "At a charge of +1, it has 2 Bi at 2.36 Å and 2 Ag at 2.81 Å, where S had 2 Ag at 2.46 Å and 2 Bi at 2.68 Å, and lies 0.7 Å off the site. At a charge of −1, it has 1 Bi at 2.20 Å and 2 Ag at 2.41 to 2.46 Å, where S had 2 Ag at 2.46 Å and 2 Bi at 2.68 Å (of which 1 Bi is now 3.74 Å away), and lies 1.2 Å off the site.", "With self-interaction taken out, the study in r²SCAN traps an electron 0.41 eV from the conduction-band bottom, at a charge of 0. Methods can differ by half an eV or more on such a carrier, even on one structure."]}, "run_times": {"this_property": ["Our DFT code, r²SCAN DFPT permittivity and Born charges with their ground state (10 atoms, 120 k-points, further k-points of its own for the field's response): 34 s on 16 vCPUs (AMD EPYC).", "Our DFT code, RPA@r²SCAN dielectric matrix at one q-point with its ground state (10 atoms, 3 k-points, 1,015 empty bands, 150 eV screening cutoff): 24 s on 16 vCPUs (Intel Xeon).", "Our DFT code, DD-RSH-CAM single point (10 atoms, 81 k-points): 56 s on 16 vCPUs (AMD EPYC).", "Our DFT code, DD-RSH-CAM's screened stand-in single point with band energies (10 atoms, 81 k-points, bands at 2 k-points): 68 s on 16 vCPUs (AMD EPYC).", "Our DFT code, r²SCAN single point, 2 runs (10 atoms): 8 s (40 k-points) and 18 s (162 k-points) on 4 vCPUs (AMD EPYC).", "Our DFT code, HSE06 single point with band energies (10 atoms, 81 k-points, bands at 2 k-points): 68 s on 16 vCPUs (AMD EPYC).", "Our DFT code, r²SCAN single point with band energies (10 atoms, 96 k-points, bands at 4 k-points): 12 s on 4 vCPUs (Intel Xeon).", "Our DFT code, r²SCAN DFPT Γ-point phonons, permittivity and Born charges with their ground state (10 atoms, 120 k-points, further k-points of its own for the field's response): 61 s on 16 vCPUs (AMD EPYC).", "Our DFT code, r²SCAN DFPT Γ-point phonons with their ground state (10 atoms, 400 k-points): 73 s on 16 vCPUs (AMD EPYC).", "pydefect, finite-size charge corrections, 16 runs: 2 to 3 s each on 4 vCPUs, summing to 34 s.", "Its runs, timed or not, include those on the perfect crystal, and the semilocal search for the defect's structures."]}}